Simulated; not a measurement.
{"formula": "Ge2As2Se5", "space_group": "P-3m1", "property": "point defect", "of": {"defect": "As vacancy"}, "method": {"name": "r²SCAN+rVV10 supercell at one k-point, searched from several starting structures in PBEsol, corrected for its size, and set against HSE06's band edges", "program": "VASP 6.6.1, with our DFT code for the band edges and the permittivity, and pydefect 0.10.1 for the correction"}, "notes": ["At a charge of −1 or above, the vacancy's holes can bond the anions around it in many ways. So further starting structures brought those anions together, or moved one towards the empty site. The most promising new structures, if any, were also relaxed in r²SCAN+rVV10, and count where it finds them clearly lower. A still lower one isn't ruled out."], "caution": "Some of these results are doubtful; see the notes after them.", "structure": {"cell": {"a": 3.849, "c": 15.819}, "sites": [["Ge", "2d", "1/3", "2/3", 0.1059], ["As", "2c", 0, 0, 0.3195], ["Se", "1a", 0, 0, 0], ["Se", "2d", "1/3", "2/3", 0.408], ["Se", "2d", "1/3", "2/3", 0.7919]], "relaxed_in": "r²SCAN+rVV10", "starting_structure": "a calculated one from the Alexandria database"}, "values": {"host_band_gap_eV": 0.74, "stable_charges": [0, -1, -2, -3], "transition_levels": [{"charges": "0/-1", "above_valence_band_eV": 0.0, "below_conduction_band_eV": 0.74, "kind": "shallow acceptor"}, {"charges": "-1/-2", "above_valence_band_eV": 0.0, "below_conduction_band_eV": 0.74, "kind": "shallow acceptor"}, {"charges": "-2/-3", "above_valence_band_eV": 0.01, "below_conduction_band_eV": 0.73, "kind": "shallow acceptor"}], "formation_energy_with_fermi_level_at_valence_band_top_eV": {"0": -0.51, "-1": -0.51, "-2": -0.5, "-3": -0.49}, "formation_energy_with_fermi_level_in_mid_gap_eV": -1.6, "growth_for_these_energies": {"favours_the_defect": "most", "chemical_potentials_from_elements_at_0_K_eV": {"As": 0.0}, "in_equilibrium_with": ["the phases into which the crystal would decompose, in its place", "elemental As"]}}, "ground_state": {"method": "r²SCAN+rVV10", "program": "our DFT code", "energy_above_hull_meV_per_atom": 98, "magnetic_order": "none"}, "notes_on_the_results": {"notes": ["By its imaginary polar vibration the perfect crystal would distort at 0 K, and these numbers are for the undistorted form.", "Its formation energy is below zero at every Fermi level, so either the crystal takes up this defect in bulk, or a competing phase that would limit it isn't listed.", "Charges from +1 to −3 were calculated, in a supercell of 63 atoms whose images lie 10.2 Å apart. There, at one mean-value k-point, away from Γ, VASP relaxed 24 defect structures with PBEsol, and then, with r²SCAN+rVV10, the best at each charge that the defect held. A relaxation stops, often at its first step in the second functional, once it is predicted to gain under 4 meV more in the first or 8 meV in the second, and that gain is counted. One that runs out of steps may have up to 50 meV left. The size correction (after Kumagai and Oba) uses a static permittivity taken as 37 to over 200 by axis. In our DFT code's perturbation theory with r²SCAN a polar vibration is imaginary, at 81i cm⁻¹, so the crystal has no static permittivity of its own, and that vibration is taken as real and very soft.", "Aligned by the mean electrostatic potential, HSE06's valence-band top lies 0.02 eV below r²SCAN+rVV10's, and its conduction-band bottom 0.15 eV above r²SCAN+rVV10's, whose gap is 0.57 eV with the supercell's settings. Unless it is said below, a deep level stays put while those edges move, so its depth changes by that edge's shift.", "The level (0/−1) is shallow: no deeper state of its hole was found by a search that began in PBEsol, and a hydrogen-like model with a calculated band mass of 0.26 free-electron masses binds it by under 0.01 eV. The level (−1/−2) is shallow: no deeper state of its hole was found by a search that began in PBEsol, and a hydrogen-like model with a calculated band mass of 0.26 free-electron masses binds it by under 0.01 eV. The level (−2/−3) is shallow: no deeper state of its hole was found by a search that began in PBEsol, and a hydrogen-like model with a calculated band mass of 0.26 free-electron masses binds it by under 0.01 eV.", "At a charge of −3, its 6 nearest Se (at first 2.63 to 2.84 Å away) move about 0.05 Å outwards.", "These energies put the crystal 98 meV per atom above its competing phases of other formulas, so it is taken as level with them, which narrows the chemical potentials' range or fixes them.", "With the Fermi level at the valence-band top, the formation energy is 0.69 eV at a charge of +1. By these runs that charge is never stable, and in a larger cell the defect may not keep it.", "No growth is in equilibrium with so unstable a crystal. Its own atoms' chemical potentials are on average 0.10 eV higher than those that are used, and one element's may be many times that, which would shift the formation energies, but not the levels.", "The remaining notes are on the crystal's structure and ground state.", "At its size, the gap in r²SCAN+rVV10 is typically 20 to 40% too narrow, by our tests, and can be under half the real one."], "on_the_method": {"known_error": "This sort of defect wasn't checked systematically, but donors' levels deeper than 0.1 eV were 0.4 eV from measured ones on average, and anion vacancies' 0.6 eV; formation energies were 0.5 eV off for Schottky and Frenkel pairs, nearly all in halides, and a like calculation of neutral oxygen vacancies was 0.8 eV off."}}, "run_times": {"this_property": ["Our DFT code, r²SCAN single point, 2 runs (9 atoms): 6 s (72 k-points) and 9 s (225 k-points) on 4 vCPUs (AMD EPYC).", "Our DFT code, r²SCAN single point with band energies, 4 runs (9 atoms, 144 k-points): from 9 s (bands at 30 k-points) to 15 s (bands at 97 k-points) on 4 vCPUs (AMD EPYC), summing to 47 s.", "Our DFT code, HSE06 single point with band energies (9 atoms, 98 k-points, bands at 6 k-points): 1.8 min on 16 vCPUs (AMD EPYC).", "Our DFT code, r²SCAN single point with band energies (9 atoms, 144 k-points, bands at 4 k-points): 8 s on 4 vCPUs (AMD EPYC).", "Our DFT code, r²SCAN DFPT Γ-point phonons, permittivity and Born charges with their ground state (9 atoms, 225 k-points, 900-point k-mesh for the density and further k-points of its own for the field's response): 2.1 min on 16 vCPUs (AMD EPYC).", "pydefect, finite-size charge corrections, 27 runs: 2 to 4 s each on 4 vCPUs (AMD EPYC), summing to 75 s.", "Its runs, timed or not, include those on the perfect crystal, and any on an element, but not those behind its hull of competing phases."]}}